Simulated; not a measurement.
{"formula": "WMoPt3", "space_group": "C2/m", "property": "electric field gradients and quadrupole couplings", "method": {"name": "r²SCAN", "program": "dft", "known_error": "These runs use's own PAW data, which differ from the ground state's."}, "notes": ["The gradients are for atoms at rest. Vzz is the tensor's principal value of largest size. A coupling is the size of eQVzz/h, for the isotope's tabulated quadrupole moment Q (Stone, IAEA, INDC(NDS)-0833, 2021). A site's number counts its element's sites in the structure's order.", "Spin–orbit coupling is left out, which can move the gradients at and beside W and Pt. In our tests it moved some heavy elements' by next to nothing, and Bi's in Bi₂Se₃ by over half."], "caution": "Some of these results are doubtful; see the notes after them.", "values": {"sites": {"W": {"Vzz_1e21_V_per_m2": 9.74, "asymmetry": 0.83}, "Mo": {"Vzz_1e21_V_per_m2": 1.58, "asymmetry": 0.24, "isotope": "95Mo", "quadrupole_coupling_size_MHz": 0.84, "highest_NQR_line_MHz": 0.249}, "Pt1": {"Vzz_1e21_V_per_m2": -6.35, "asymmetry": 0.35, "Vzz_axis": "towards a neighbouring W"}, "Pt2": {"Vzz_1e21_V_per_m2": -4.57, "asymmetry": 0.14, "Vzz_axis": "at 78° to its shortest bond (to Pt)"}, "Pt3": {"Vzz_1e21_V_per_m2": 3.77, "asymmetry": 0.77, "Vzz_axis": "at 18° to its shortest bond (to Pt)"}}}, "structure": {"cell": {"a": 14.402, "b": 3.905, "c": 5.582, "beta": 103.1}, "sites": [["W", "4i", 0.1013, 0, 0.0472], ["Mo", "4i", 0.3042, 0, 0.6457], ["Pt", "4i", 0.1087, 0, 0.5522], ["Pt", "4i", 0.2969, 0, 0.1469], ["Pt", "4i", 0.4967, 0, 0.7563]], "relaxed_in": "r²SCAN", "starting_structure": "a calculated one from the Alexandria database"}, "ground_state": {"method": "r²SCAN", "program": "dft", "energy_above_hull_meV_per_atom": 93, "magnetic_order": "none"}, "notes_on_the_results": {"notes": ["By Löwdin's projections in the DFT code, Pt1's d orbitals hold 8.87 electrons, and dxy + dx²−y² − (dxz + dyz)/2 − dz² is +0.05, with z along the axis of Vzz; Pt2's d orbitals hold 8.83 electrons, and dxy + dx²−y² − (dxz + dyz)/2 − dz² is +0.02, with z along the axis of Vzz; Pt3's d orbitals hold 8.86 electrons, and dxy + dx²−y² − (dxz + dyz)/2 − dz² is +0.02, with z along the axis of Vzz. These counts move charge from anions to cations, so they compare only between sites with like neighbours, and to about 0.03 electron. A positive imbalance makes Vzz more positive, but uneven p orbitals, which aren't counted, often outweigh it.", "The gradient at Pt1, Pt2 and Pt3 is what is left of large parts that cancel.", "At W and Mo, a coarser mesh of k-points may change the gradient by up to a quarter, or by 0.04 × 10²¹ V/m² where it is small.", "We haven't compared a gradient at W, Pt1, Pt2 and Pt3 with measurement, so the known error doesn't cover it.", "Where the asymmetry is near 1, Vzz's sign and axis say little."]}, "run_times": {"this_property": ["r²SCAN single point with electric field gradients (10 atoms, 2,880 k-points): 53 s on 16 vCPUs (Intel Xeon).", "r²SCAN single point with electric field gradients on a coarser k-mesh as a check (10 atoms, 1,440 k-points): 57 s on 16 vCPUs (Intel Xeon).", "r²SCAN single point (10 atoms, 648 k-points): 16 s on 16 vCPUs (AMD EPYC).", "Together these used 34 vCPU-minutes."]}}